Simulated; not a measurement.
{"material": "amorphous Co₆₆B₂₀P₁₄", "nominal_atomic_percent": {"B": 20.0, "Co": 66.0, "P": 14.0}, "how_its_cells_were_made": "The learned potential PET-OMat-S 1.0 cooled 4 melts of about 100 atoms (starting temperature 2300 to 2500 K) at 64 to 68 K/ps, with its pressure corrected to DFT's, to 45% of their starting temperature, and then to 300 K in a few ps. VASP, in r²SCAN at one k-point, with collinear spin from a ferromagnetic start, then relaxed each glass's atoms and volume at 0 K. So fast a quench leaves more disorder than a real glass has, and the composition may really crystallise or unmix.", "cell": "Number 2 of 4. One cell's values scatter about the glass's.", "atoms_in_the_cell": {"B": 20, "Co": 66, "P": 14}, "structure": {"method": "A learned potential's quench, relaxed in r²SCAN by VASP.", "cubic_cell_side_angstrom": 9.905, "positions_angstrom": {"B": [[1.22, 3.06, 7.61], [2.72, 7.53, 9.87], [8.44, 9.43, 1.26], [3.18, 5.04, 2.25], [0.09, 1.0, 0.25], [0.75, 5.12, 0.81], [5.72, 0.48, 9.45], [8.36, 1.01, 7.52], [0.95, 4.07, 9.13], [3.53, 6.76, 8.39], [2.9, 2.25, 0.95], [1.93, 9.18, 2.3], [5.16, 1.81, 7.45], [1.37, 4.36, 2.23], [9.52, 6.52, 1.22], [2.04, 0.35, 7.73], [0.24, 4.94, 5.15], [3.15, 6.52, 4.83], [2.83, 7.86, 5.9], [3.39, 6.64, 3.04]], "Co": [[0.67, 8.68, 6.12], [1.65, 6.23, 6.23], [1.89, 7.95, 3.92], [4.61, 8.35, 6.95], [7.92, 6.34, 8.07], [0.09, 8.46, 2.13], [1.4, 6.21, 9.14], [1.42, 1.15, 1.85], [2.86, 9.9, 5.83], [4.01, 0.61, 0.89], [6.9, 8.28, 9.36], [6.85, 5.04, 6.04], [1.85, 1.8, 9.21], [1.74, 6.64, 1.7], [6.34, 9.66, 1.38], [0.39, 3.1, 0.95], [9.28, 7.98, 9.67], [0.38, 3.07, 3.57], [6.93, 2.32, 8.29], [3.98, 6.2, 0.66], [2.27, 8.23, 7.88], [4.55, 8.43, 9.53], [5.5, 6.36, 8.48], [6.84, 2.93, 3.01], [9.04, 6.49, 5.78], [6.34, 2.05, 0.77], [7.52, 5.24, 1.97], [3.13, 2.21, 7.1], [3.29, 0.38, 3.35], [6.52, 2.18, 5.78], [6.65, 8.83, 5.38], [2.85, 3.05, 2.79], [3.94, 0.32, 8.28], [8.09, 9.52, 3.38], [7.76, 7.59, 1.76], [2.67, 4.53, 7.86], [4.19, 4.97, 4.0], [3.68, 8.33, 1.9], [9.66, 6.16, 3.25], [6.4, 0.14, 7.53], [8.26, 8.65, 7.42], [9.01, 4.99, 9.77], [1.78, 9.28, 0.25], [9.44, 2.46, 8.55], [0.79, 1.32, 6.46], [4.47, 2.45, 9.31], [6.62, 4.37, 9.63], [0.18, 9.89, 8.36], [4.29, 8.2, 4.4], [4.27, 6.05, 6.43], [1.82, 5.28, 3.9], [0.64, 0.22, 3.99], [0.05, 4.76, 7.41], [2.6, 4.12, 0.49], [8.79, 2.85, 6.18], [1.55, 3.62, 5.76], [8.0, 0.52, 9.51], [5.43, 6.59, 2.63], [4.98, 4.1, 1.68], [5.89, 0.71, 3.79], [8.63, 0.32, 5.69], [8.36, 4.42, 4.33], [7.42, 6.8, 4.11], [5.19, 3.86, 7.38], [4.14, 2.2, 4.78], [8.83, 1.41, 1.92]], "P": [[8.32, 1.84, 4.12], [3.65, 4.09, 5.86], [0.12, 7.17, 7.69], [9.41, 8.13, 4.32], [4.82, 2.01, 2.46], [7.86, 4.17, 7.79], [8.1, 3.34, 1.17], [6.45, 7.1, 6.58], [4.42, 4.58, 9.27], [6.25, 6.47, 0.59], [6.26, 4.87, 3.78], [5.01, 0.39, 5.79], [1.97, 1.82, 4.54], [6.15, 8.49, 3.22]]}}, "density": {"method": "The volume that VASP's r²SCAN gave after the learned potential's quench.", "known_error": "Against 31 measured amorphous metals it was 3% high on average, and its root-mean-square error in a change was 9%.", "g_per_cm3": 7.76}}